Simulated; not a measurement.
{"material": "amorphous SiO₂/largely crystalline HfO₂ with an oxide layer of 75% Be and 25% Ta", "family": "dipole layers between amorphous silica and largely crystalline hafnia", "design": {"dopant": "Be", "codopant": "Ta", "share": 25}, "added_cations_1e14_per_cm2": {"Be": 5.44, "Ta": 1.81}, "method": "Learned potentials made this structure. NEP89 quenched the two films, and PET-MAD relaxed them, and then, with every mass set to 25 u, melted the middle of the stack at 5000 K, held it at 3200 K for 4.5 ps, cooled it to 1400 K in 9 ps and then to 100 K, and relaxed it. r²SCAN at 500 eV (PAW, Γ point, dipole correction) then relaxed it for up to 12 steps, towards 0.12 eV/Å. Atoms tagged 0 stayed where the potentials put them, and those tagged 2 moved as one body. The undoped stacks' and crystalline oxides' values were calculated beforehand in the DFT code, with the same PAW files. A threshold shift is the vacuum step of a blank, which is the same stack with a layer of HfO₂, less this stack's.", "check_against_measurements": "This method missed its check: for six elements, differences between mean shifts were 0.32 V off, where 0.25 was allowed and predicting no change gives 0.44. That supports a large change's direction, and not its size. The other quantities are unchecked. No measured shift was compared for Be.", "limits": "There is no silicon channel, gate metal or fixed charge, and the layer was put at the interface by hand. The potentials have no explicit long-range electrostatics. PET-MAD's energies favour large dipoles more than r²SCAN's do, so it probably exaggerates differences between layers. The slab's free faces can set its gap. The melt's height is fixed by an assumed volume for each oxide, which the added thickness mostly repeats.", "note": "This is one small glass. Its step scatters from glass to glass by 0.6 to 1.2 V, depending on the layer, so only the mean of many is a prediction. A state's shares are as the DFT code divides it among the atoms, and another division would give other shares.", "zero_of_the_shifts": "The blank only adds HfO₂ to HfO₂, which should shift nothing, yet its vacuum step lies 0.26 ± 0.05 V from that of the stack with no layer, for an unknown cause. So the zero of these shifts is unsure by about that much, and those from the blank were mostly more negative than the measured ones.", "threshold_shift_of_all_cells_V": {"mean": 0.172, "standard_error": 0.075, "cells": 128, "mean_from_the_stack_with_no_layer": 0.437}, "r2SCAN": {"vacuum_step_hafnia_less_silica_eV": -0.283, "slab_gap_eV": 4.266, "highest_filled_state_shares": {"O": 0.94, "Si": 0.0, "Hf": 0.04, "Be": 0.01, "Ta": 0.0}, "lowest_empty_state_shares": {"O": 0.37, "Si": 0.02, "Hf": 0.14, "Be": 0.01, "Ta": 0.47}, "threshold_shift_V": -0.819, "largest_force_left_eV_per_angstrom": 0.084, "dopants": {"Be": {"effective_coordination_number": 3.02, "oxygen_bond_angstrom": 1.566, "share_of_its_oxygens_on_Si": 0.31, "share_of_its_oxygens_on_Hf": 0.62}, "Ta": {"effective_coordination_number": 4.66, "oxygen_bond_angstrom": 1.918, "share_of_its_oxygens_on_Si": 0.4, "share_of_its_oxygens_on_Hf": 0.6}}, "Si_O_Si_bridges": 42, "oxygens_on_one_Si": 11, "O_O_bonds": 0}, "structure_from_the_learned_potentials": {"cell_angstrom": [10.5, 10.5, 28.0], "elements": "O Si O Si O O Si Si O Si O Si O O O O Si O O O O Si Si O O O Si O O O O O Si O O O O Si O O O O Si O O Si Si Si O O O Si O O Si O O O O O O Si Si O O O O O Si Si Si Si O O O O O Hf O Hf O Hf O O O O Hf O O O Hf O O O Hf Hf O O O O O Hf O O O Hf O O O O O Hf Hf Hf Hf Hf Hf O O Hf O O O O Hf Hf O Hf O O Hf O Hf O O O O Hf Hf Hf O O O O Be Ta O O O Be Ta O O Be Be Be Be O O O O O O", "tags": "1100011110000011101010000110011010101000100101000000110010011111111111001212111211112212122112111112212212221221121221222122121222221111221212111111111111111111111", "positions_angstrom": [[3.603, 7.663, 13.302], [7.696, 3.536, 10.742], [5.775, 4.204, 5.459], [0.482, 7.724, 6.102], [7.397, 4.171, 7.469], [2.883, 3.844, 9.908], [3.886, 0.755, 11.501], [2.708, 8.716, 12.488], [6.741, 3.874, 11.992], [7.151, 4.893, 6.022], [1.87, 5.605, 8.337], [2.647, 4.184, 8.348], [4.549, 8.046, 6.36], [10.038, 4.964, 7.333], [6.999, 2.592, 9.597], [8.506, 6.543, 12.003], [5.79, 7.071, 9.779], [0.224, 9.252, 5.558], [7.528, 7.554, 9.714], [6.677, 8.81, 7.473], [5.5, 0.762, 11.717], [1.114, 0.074, 6.01], [10.056, 5.0, 5.702], [2.691, 8.866, 8.263], [0.391, 0.531, 7.378], [3.129, 2.134, 11.778], [2.958, 3.73, 11.532], [0.072, 7.45, 7.677], [1.223, 1.496, 5.229], [10.119, 6.268, 9.808], [3.455, 10.166, 12.626], [8.544, 4.627, 5.198], [3.387, 9.056, 9.714], [0.797, 4.043, 5.222], [8.115, 0.392, 11.735], [3.434, 2.932, 5.513], [6.794, 10.154, 9.653], [5.918, 7.465, 6.991], [4.088, 4.281, 7.612], [10.306, 6.548, 5.22], [2.427, 5.653, 14.561], [8.363, 1.619, 7.563], [0.286, 5.98, 8.358], [8.007, 4.918, 9.967], [2.669, 10.062, 6.064], [1.256, 4.81, 13.772], [9.507, 0.617, 8.186], [7.537, 9.067, 8.818], [5.611, 6.534, 8.283], [2.092, 7.518, 6.05], [8.942, 9.605, 8.29], [4.738, 3.371, 6.416], [0.169, 0.761, 12.188], [9.835, 1.062, 9.705], [7.131, 2.637, 7.953], [1.788, 3.089, 7.475], [10.352, 5.571, 13.815], [5.706, 2.26, 7.186], [6.842, 6.506, 6.054], [7.626, 8.603, 17.31], [3.537, 0.144, 10.028], [0.266, 10.127, 13.412], [5.672, 5.092, 12.29], [5.656, 6.056, 10.952], [4.215, 4.44, 12.253], [0.957, 0.414, 14.652], [4.864, 8.364, 9.868], [9.011, 2.818, 11.362], [9.451, 1.244, 11.263], [8.652, 6.302, 10.473], [1.808, 2.898, 5.838], [3.081, 8.616, 6.698], [5.266, 8.097, 18.48], [1.936, 9.047, 22.798], [8.754, 0.184, 19.018], [5.436, 9.045, 22.794], [6.788, 0.79, 16.834], [1.7, 9.658, 17.325], [0.012, 3.357, 16.908], [3.687, 2.647, 22.36], [10.358, 8.901, 17.575], [3.699, 1.483, 18.704], [1.218, 8.87, 13.042], [8.171, 4.294, 15.186], [3.689, 4.117, 20.97], [7.188, 4.116, 20.978], [6.943, 2.41, 15.361], [1.945, 6.604, 22.743], [1.872, 0.248, 19.132], [0.186, 4.12, 20.982], [7.185, 2.643, 22.365], [9.072, 5.479, 19.151], [1.862, 5.647, 19.122], [8.935, 6.603, 22.75], [3.521, 6.705, 18.718], [0.406, 2.017, 18.724], [9.039, 2.812, 18.892], [5.34, 3.592, 15.604], [9.593, 6.483, 16.888], [1.94, 3.796, 22.79], [7.19, 1.391, 20.779], [7.295, 1.633, 18.674], [3.694, 6.645, 20.784], [0.178, 1.394, 20.784], [7.883, 7.475, 14.961], [5.439, 5.234, 21.266], [0.184, 9.365, 20.985], [7.189, 6.643, 20.788], [5.334, 5.582, 19.181], [3.684, 9.365, 20.978], [8.934, 3.794, 22.798], [8.876, 4.5, 17.372], [0.057, 7.062, 18.672], [3.687, 7.896, 22.371], [5.61, 9.641, 17.182], [0.186, 7.899, 22.378], [8.936, 5.235, 21.274], [5.175, 2.812, 18.542], [5.437, 1.351, 22.73], [7.186, 7.895, 22.374], [3.685, 1.39, 20.779], [5.568, 0.234, 19.097], [7.188, 9.363, 20.98], [5.437, 6.601, 22.744], [8.361, 5.836, 13.963], [0.184, 2.647, 22.368], [4.056, 6.003, 16.808], [5.437, 10.479, 21.261], [0.188, 6.646, 20.793], [8.934, 9.046, 22.802], [1.934, 10.482, 21.267], [5.433, 3.793, 22.791], [7.061, 7.104, 18.767], [7.078, 5.777, 17.285], [2.213, 2.787, 18.623], [3.718, 0.039, 17.171], [1.934, 1.355, 22.735], [8.934, 10.483, 21.268], [5.51, 4.43, 17.336], [1.939, 5.236, 21.268], [7.27, 3.234, 17.325], [8.932, 1.352, 22.741], [6.006, 1.231, 14.205], [2.068, 8.098, 18.558], [8.934, 9.266, 18.298], [0.184, 2.045, 15.447], [8.965, 1.788, 14.965], [0.596, 0.928, 17.042], [6.205, 5.874, 13.561], [6.553, 8.26, 14.505], [3.592, 7.077, 15.168], [1.118, 3.305, 14.412], [6.649, 9.314, 13.351], [6.76, 0.415, 10.909], [8.058, 9.827, 12.986], [5.84, 0.153, 13.23], [8.496, 7.573, 16.374], [8.876, 8.018, 19.319], [9.324, 9.543, 13.682], [5.272, 8.288, 15.492], [1.682, 4.438, 12.212], [2.541, 8.359, 10.898], [2.454, 8.254, 15.895]]}, "structure_after_r2SCAN": {"cell_angstrom": [10.5, 10.5, 28.0], "elements": "O Si O Si O O Si Si O Si O Si O O O O Si O O O O Si Si O O O Si O O O O O Si O O O O Si O O O O Si O O Si Si Si O O O Si O O Si O O O O O O Si Si O O O O O Si Si Si Si O O O O O Hf O Hf O Hf O O O O Hf O O O Hf O O O Hf Hf O O O O O Hf O O O Hf O O O O O Hf Hf Hf Hf Hf Hf O O Hf O O O O Hf Hf O Hf O O Hf O Hf O O O O Hf Hf Hf O O O O Be Ta O O O Be Ta O O Be Be Be Be O O O O O O", "tags": "1100011110000011101010000110011010101000100101000000110010011111111111001212111211112212122112111112212212221221121221222122121222221111221212111111111111111111111", "positions_angstrom": [[3.454, 7.718, 13.306], [7.626, 3.531, 10.75], [5.775, 4.204, 5.459], [0.482, 7.724, 6.102], [7.397, 4.171, 7.469], [2.814, 3.858, 9.914], [3.818, 0.794, 11.482], [2.59, 8.786, 12.488], [6.563, 3.801, 11.915], [7.151, 4.893, 6.022], [1.87, 5.605, 8.337], [2.647, 4.184, 8.348], [4.549, 8.046, 6.36], [10.038, 4.964, 7.333], [6.976, 2.602, 9.573], [8.448, 6.649, 12.013], [5.769, 7.089, 9.773], [0.224, 9.252, 5.558], [7.504, 7.563, 9.7], [6.677, 8.81, 7.473], [5.434, 0.775, 11.69], [1.114, 0.074, 6.01], [10.056, 5.0, 5.702], [2.691, 8.866, 8.263], [0.391, 0.531, 7.378], [3.084, 2.176, 11.771], [2.848, 3.763, 11.548], [0.072, 7.45, 7.677], [1.223, 1.496, 5.229], [10.096, 6.26, 9.804], [3.353, 10.225, 12.605], [8.544, 4.627, 5.198], [3.348, 9.076, 9.727], [0.797, 4.043, 5.222], [8.036, 0.377, 11.755], [3.434, 2.932, 5.513], [6.781, 10.154, 9.642], [5.918, 7.465, 6.991], [4.088, 4.281, 7.612], [10.306, 6.548, 5.22], [2.18, 5.758, 14.533], [8.363, 1.619, 7.563], [0.286, 5.98, 8.358], [7.996, 4.926, 10.029], [2.669, 10.062, 6.064], [1.063, 4.829, 13.778], [9.507, 0.617, 8.186], [7.537, 9.067, 8.818], [5.611, 6.534, 8.283], [2.092, 7.518, 6.05], [8.942, 9.605, 8.29], [4.738, 3.371, 6.416], [0.068, 0.796, 12.245], [9.795, 1.047, 9.725], [7.131, 2.637, 7.953], [1.788, 3.089, 7.475], [10.144, 5.562, 13.797], [5.706, 2.26, 7.186], [6.842, 6.506, 6.054], [7.208, 8.766, 17.334], [3.493, 0.17, 10.007], [0.134, 10.184, 13.488], [5.578, 5.076, 12.232], [5.62, 6.04, 10.904], [4.077, 4.543, 12.233], [0.71, 0.482, 14.778], [4.82, 8.366, 9.885], [8.924, 2.805, 11.38], [9.369, 1.236, 11.281], [8.642, 6.317, 10.509], [1.808, 2.898, 5.838], [3.081, 8.616, 6.698], [4.837, 8.255, 18.5], [1.465, 9.229, 22.822], [8.308, 0.36, 19.032], [4.965, 9.227, 22.817], [6.371, 0.964, 16.847], [1.261, 9.816, 17.274], [-0.43, 3.462, 16.905], [3.216, 2.83, 22.384], [9.916, 9.064, 17.587], [3.22, 1.639, 18.727], [1.11, 8.966, 13.06], [7.9, 4.468, 15.258], [3.218, 4.299, 20.993], [6.718, 4.298, 21.002], [6.605, 2.589, 15.38], [1.474, 6.786, 22.766], [1.408, 0.397, 19.13], [-0.285, 4.302, 21.005], [6.715, 2.825, 22.388], [8.592, 5.677, 19.178], [1.403, 5.841, 19.14], [8.465, 6.785, 22.773], [3.086, 6.871, 18.749], [-0.061, 2.146, 18.756], [8.595, 2.991, 18.931], [5.038, 3.816, 15.558], [9.205, 6.64, 16.919], [1.469, 3.978, 22.813], [6.719, 1.573, 20.802], [6.852, 1.811, 18.698], [3.224, 6.828, 20.807], [-0.292, 1.576, 20.807], [7.583, 7.626, 15.002], [4.968, 5.417, 21.29], [-0.287, 9.548, 21.008], [6.718, 6.826, 20.811], [4.882, 5.732, 19.194], [3.214, 9.548, 21.001], [8.463, 3.977, 22.821], [8.463, 4.658, 17.405], [-0.366, 7.254, 18.712], [3.217, 8.079, 22.394], [5.176, 9.819, 17.238], [-0.285, 8.081, 22.401], [8.465, 5.418, 21.297], [4.696, 2.957, 18.49], [4.967, 1.534, 22.754], [6.716, 8.078, 22.398], [3.214, 1.573, 20.802], [5.117, 0.404, 19.111], [6.718, 9.545, 21.003], [4.967, 6.784, 22.767], [8.178, 5.992, 14.03], [-0.286, 2.83, 22.392], [3.648, 6.166, 16.838], [4.966, 10.661, 21.284], [-0.282, 6.828, 20.816], [8.463, 9.229, 22.826], [1.464, 10.665, 21.29], [4.963, 3.976, 22.814], [6.651, 7.257, 18.788], [6.656, 5.928, 17.305], [1.736, 2.936, 18.648], [3.279, 0.191, 17.187], [1.464, 1.538, 22.758], [8.464, 10.665, 21.291], [5.09, 4.596, 17.331], [1.468, 5.418, 21.291], [6.848, 3.403, 17.354], [8.462, 1.535, 22.764], [5.686, 1.449, 14.172], [1.651, 8.27, 18.513], [8.494, 9.436, 18.323], [-0.174, 2.169, 15.466], [8.637, 1.942, 14.859], [0.109, 1.055, 17.066], [6.169, 5.85, 13.473], [6.283, 8.448, 14.609], [3.262, 7.225, 15.195], [0.928, 3.362, 14.498], [6.491, 9.495, 13.464], [6.696, 0.362, 10.928], [7.93, 9.892, 13.074], [5.698, 0.315, 13.258], [8.145, 7.763, 16.428], [8.441, 8.207, 19.353], [9.201, 9.558, 13.732], [4.941, 8.434, 15.519], [1.539, 4.4, 12.238], [2.455, 8.414, 10.895], [2.079, 8.4, 15.849]]}, "run_times": ["melt and quench of 2 cells with the learned potential PET-MAD, 64 runs (163 atoms): 3,108 to 7,064 s each on 4 vCPUs (AMD EPYC).", "r²SCAN relaxation, 128 runs (163 atoms): 104 to 1,560 s each on 16 vCPUs (AMD EPYC, Intel Xeon).", "HSE06 single point, 4 runs (163 atoms): 369 to 661 s each on 16 vCPUs (AMD EPYC, Intel Xeon)."]}